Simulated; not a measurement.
{"material": "RhIn on Si(111)", "family": "metallic compounds on silicon and germanium", "design": {"semiconductor": "Si", "face": "(111)", "contact": "RhIn"}, "name": "RhIn on Si(111)", "semiconductor": "Si", "semiconductor_face": "(111)", "contact": "RhIn", "contact_structure": "relaxed from COD 1539275", "contact_space_group": "Pm-3m", "spin": "none, so any magnetic order is left out", "terminating_element": null, "segregated_element": null, "method": "Periodic cells of alternating semiconductor and contact, each with two interfaces and its own orientation of the contact, which takes the strain. The learned potential PET-MAD chose each cell's endings and arrangement. Our DFT code then relaxed all but the semiconductor's middle in r²SCAN (PAW, 480 eV). A barrier joins r²SCAN's Fermi level to the bulk's HSE06 band edges through the electrostatic potential in that middle, with spin–orbit coupling in the valence edge. It and the interface energy are means of the cell's two interfaces. The interface energy is against the bulk semiconductor and the strained contact, whose strain energy is the learned potential's, at the chemical potentials given, which are in the middle of any range that is left free, and against the pure element for any added atoms. That with no reservoir has each cell at the potentials that favour it least, of those that the two crystals allow. A relaxation has settled once its forces are under 0.12 eV/Å and the next step promises under 0.03 eV, or once they are under 0.35 eV/Å and two steps have gained under 0.03 eV.", "check_against_measurements": {"summary": "This method failed its comparison with measurements on such contacts. Against published barriers of 12 compound contacts on Si and Ge, half of them sputtered nitrides and most with one reading, it was 0.30 eV off (root mean square). The difference between two contacts was 0.36 eV off, which is worse than the 0.26 eV of predicting none, and had the right sign in only 7 of 18 pairs that differ by 0.2 eV or more. Three of the nitrides, including the worst miss, had an amorphous layer at the interface, which the calculation lacks, but it fails without them too. SiGe and interface energies are unchecked. So these values are this method's, and aren't known to be a real contact's.", "properties": {}}, "notes": ["every interface is clean and at 0 K; the search lets the outer 3 to 4 Å of each crystal mix, which for a reactive metal can take up most or all of the contact, as that may be only 11 Å thick", "the search is short and can miss the lowest arrangement, and the barriers have no image lowering or band bending", "the k-mesh is shifted to leave out the zone's centre, so states at a band's very edge aren't sampled; a negative barrier means that the Fermi level lies in the band, and its size is rough", "VASP supplied the band edges' small steps from the k-mesh to the true extrema, and the spin–orbit shift"], "caution": "Some of these results are doubtful; see the notes after them.", "electron_barrier_eV": 0.72, "hole_barrier_eV": 0.4, "hse06_band_gap_eV": 1.12, "interface_energy_J_per_m2": -0.08, "interface_energy_with_no_reservoir_J_per_m2": 0.46, "values_are": "means over the cells", "cells_without_a_result": 0, "barrier_standard_error_eV": 0.1, "barrier_standard_error_is": "from the 0.14 eV by which such a contact's cells usually scatter", "chemical_potentials_against_the_elements_eV": {"Si": 0.0, "Rh": -0.52, "In": -0.52}, "cells": [{"contact_face": "(100)", "contact_strains_percent": [4.0, 0.0], "area_angstrom2": 64.1, "formula": "In24Rh32Si79", "electron_barrier_eV": 0.63, "hole_barrier_eV": 0.49, "interface_energy_J_per_m2": -0.19, "depth_of_the_deepest_atom_whose_bonding_differs_from_the_bulks_angstrom": 4.0, "k_mesh": [4, 4, 1], "largest_force_eV_per_angstrom": 0.103, "relaxation_settled": true, "thickest_mixed_layer_angstrom": 2.3, "contact_atoms": 56, "contact_atoms_over_3.6_angstrom_from_the_semiconductors": 31, "structure_from_the_learned_potential": {"lattice_angstrom": [[0.0, 6.662, 0.0], [-9.616, -3.331, 0.0], [-3.758, 0.198, 38.853]], "species": ["Rh", "Rh", "Rh", "Rh", "Rh", "Rh", "In", "In", "In", "In", "In", "In", "Rh", "Rh", "Si", "Si", "Si", "Si", "Rh", "Rh", "Si", "Rh", "Rh", "Si", "Si", "Si", "Si", "Si", "Rh", "Si", "Si", "Si", "Si", "Si", "Si", "Si", "Si", "Si", "Si", "Si", "Si", "Si", "Si", "Si", "Si", "Si", "Si", "Si", "Si", "Si", "Si", "Si", "Si", "Si", "Si", "Si", "Si", "Si", "Si", "Si", "Si", "Si", "Si", "Si", "Si", "Si", "Si", "Si", "Si", "Si", "Si", "Si", "Si", "Si", "Si", "Si", "Si", "Si", "Si", "Si", "Si", "Si", "Si", "Si", "Si", "Si", "Si", "Si", "Si", "Si", "Si", "Si", "Rh", "Si", "Si", "Rh", "Si", "Rh", "Rh", "Si", "Si", "Rh", "Si", "Rh", "Rh", "In", "In", "In", "In", "In", "In", "Rh", "Rh", "Rh", "Rh", "Rh", "Rh", "In", "In", "In", "In", "In", "In", "Rh", "Rh", "Rh", "Rh", "Rh", "Rh", "In", "In", "In", "In", "In", "In"], "cartesian_positions_angstrom": [[-1.629, 3.091, -16.32], [-7.979, -0.241, -16.32], [-4.844, 3.059, -16.302], [-4.764, -0.275, -16.3], [-1.565, -0.302, -16.293], [-8.042, 3.029, -16.296], [-6.439, -2.015, -14.778], [-3.171, 1.319, -14.78], [-9.613, -1.966, -14.745], [-9.612, 1.439, -14.682], [-3.283, 4.762, -14.64], [-6.323, 1.43, -14.64], [-1.641, 3.039, -13.241], [-7.969, -0.292, -13.244], [-3.848, 2.209, -12.224], [-5.763, -1.12, -12.226], [-1.259, 5.075, -11.882], [-8.351, 1.743, -11.884], [-3.619, 4.614, -11.774], [-5.992, 1.281, -11.776], [-9.612, -1.238, -11.718], [-2.02, 0.708, -11.593], [-7.586, 4.036, -11.595], [-5.502, 3.412, -10.673], [-4.105, 0.082, -10.673], [-2.099, 3.006, -10.624], [-7.511, -0.325, -10.626], [-9.61, 3.271, -10.46], [-9.615, 0.649, -9.949], [-5.691, 3.368, -8.301], [-3.911, 0.037, -8.3], [-1.918, 3.317, -8.26], [-7.683, -0.015, -8.261], [-9.609, -3.289, -8.139], [-3.813, 4.49, -7.473], [-5.789, 1.16, -7.473], [-7.636, -2.218, -7.455], [-1.968, 1.113, -7.456], [-9.608, 1.128, -7.45], [-7.693, -2.221, -5.104], [-3.846, 4.442, -5.104], [-5.77, 1.11, -5.104], [0.0, 4.442, -5.104], [-1.923, 1.11, -5.104], [-5.77, -1.11, -4.318], [-1.923, 5.552, -4.318], [-3.846, 2.221, -4.318], [-7.693, 2.221, -4.318], [0.0, 2.221, -4.318], [-5.77, -1.11, -1.963], [-1.923, 5.552, -1.963], [-3.846, 2.221, -1.963], [-7.693, 2.221, -1.963], [0.0, 2.221, -1.963], [-3.846, 0.0, -1.178], [0.0, 6.662, -1.178], [-1.923, 3.331, -1.178], [-5.77, 3.331, -1.178], [-7.693, 0.0, -1.178], [-3.846, 0.0, 1.178], [0.0, 6.662, 1.178], [-1.923, 3.331, 1.178], [-5.77, 3.331, 1.178], [-7.693, 0.0, 1.178], [-1.923, 1.11, 1.963], [-7.693, -2.221, 1.963], [0.0, 4.442, 1.963], [-3.846, 4.442, 1.963], [-5.77, 1.11, 1.963], [-1.923, 1.11, 4.318], [-7.693, -2.221, 4.318], [0.0, 4.442, 4.318], [-3.846, 4.442, 4.318], [-5.77, 1.11, 4.318], [0.0, 2.221, 5.104], [-5.77, -1.11, 5.104], [-7.693, 2.221, 5.104], [-1.923, 5.552, 5.104], [-3.846, 2.221, 5.104], [-7.704, 2.242, 7.44], [-5.808, -1.106, 7.458], [-9.586, -1.109, 7.46], [-1.935, 5.541, 7.474], [-3.842, 2.197, 7.479], [-5.776, 3.33, 8.225], [-7.701, 0.059, 8.285], [-1.89, 3.305, 8.241], [-9.621, 3.332, 8.251], [-3.891, -0.041, 8.269], [-5.873, 3.349, 10.58], [-1.686, 3.194, 10.595], [-7.712, 0.177, 10.672], [-3.835, 2.13, 11.308], [-9.545, 3.321, 10.612], [-4.035, -0.133, 10.627], [-1.951, 5.485, 11.415], [-3.95, 4.411, 11.888], [-6.109, -1.203, 11.731], [-9.326, -1.214, 11.764], [-5.811, 1.116, 12.025], [-1.831, 1.07, 11.886], [-7.694, 2.558, 11.841], [-9.578, 1.126, 12.063], [-2.038, 3.275, 13.158], [-5.353, 3.163, 13.368], [-7.042, -1.637, 14.352], [-0.468, 1.574, 14.585], [-7.071, 1.584, 14.66], [-0.57, 4.968, 14.717], [-3.7, 1.535, 14.668], [-3.747, 4.932, 14.733], [-8.61, 3.292, 16.221], [-8.488, -0.103, 16.232], [-5.35, -0.076, 16.235], [-5.4, 3.256, 16.277], [-2.109, 3.232, 16.279], [-2.17, -0.06, 16.244], [-6.954, -1.745, 17.785], [-0.543, 1.59, 17.812], [-3.768, 1.596, 17.819], [-6.963, 1.592, 17.814], [-0.536, 4.919, 17.824], [-3.76, 4.914, 17.826], [-8.556, -0.08, 19.39], [-2.146, 3.255, 19.394], [-5.364, 3.259, 19.4], [-8.56, 3.26, 19.388], [-2.152, -0.075, 19.394], [-5.359, -0.077, 19.401], [-6.965, -1.741, 20.977], [-0.551, 1.592, 20.962], [-3.755, 1.6, 20.977], [-6.958, 1.592, 20.965], [-0.54, 4.92, 20.981], [-3.753, 4.911, 20.966]]}, "structure_relaxed_in_r2scan": {"lattice_angstrom": [[0.0, 6.662, 0.0], [-9.616, -3.331, 0.0], [-3.84, 0.122, 38.718]], "species": ["Rh", "Rh", "Rh", "Rh", "Rh", "Rh", "In", "In", "In", "In", "In", "In", "Rh", "Rh", "Si", "Si", "Si", "Si", "Rh", "Rh", "Si", "Rh", "Rh", "Si", "Si", "Si", "Si", "Si", "Rh", "Si", "Si", "Si", "Si", "Si", "Si", "Si", "Si", "Si", "Si", "Si", "Si", "Si", "Si", "Si", "Si", "Si", "Si", "Si", "Si", "Si", "Si", "Si", "Si", "Si", "Si", "Si", "Si", "Si", "Si", "Si", "Si", "Si", "Si", "Si", "Si", "Si", "Si", "Si", "Si", "Si", "Si", "Si", "Si", "Si", "Si", "Si", "Si", "Si", "Si", "Si", "Si", "Si", "Si", "Si", "Si", "Si", "Si", "Si", "Si", "Si", "Si", "Si", "Rh", "Si", "Si", "Rh", "Si", "Rh", "Rh", "Si", "Si", "Rh", "Si", "Rh", "Rh", "In", "In", "In", "In", "In", "In", "Rh", "Rh", "Rh", "Rh", "Rh", "Rh", "In", "In", "In", "In", "In", "In", "Rh", "Rh", "Rh", "Rh", "Rh", "Rh", "In", "In", "In", "In", "In", "In"], "cartesian_positions_angstrom": [[-1.645, 3.207, -16.331], [-7.981, -0.121, -16.333], [-4.867, 3.17, -16.28], [-4.755, -0.164, -16.274], [-1.576, -0.178, -16.288], [-8.042, 3.164, -16.293], [-6.489, -1.91, -14.68], [-3.132, 1.416, -14.685], [-9.621, -1.848, -14.708], [-9.618, 1.589, -14.707], [-3.334, 4.849, -14.581], [-6.29, 1.521, -14.587], [-1.544, 3.24, -13.256], [-8.082, -0.095, -13.259], [-3.876, 2.263, -12.204], [-5.741, -1.065, -12.209], [-1.295, 5.196, -11.838], [-8.331, 1.864, -11.846], [-3.602, 4.629, -11.8], [-6.018, 1.304, -11.801], [-9.616, -1.104, -11.691], [-2.049, 0.856, -11.644], [-7.566, 4.177, -11.651], [-5.56, 3.428, -10.66], [-4.057, 0.094, -10.664], [-2.118, 3.103, -10.601], [-7.501, -0.235, -10.608], [-9.616, 3.41, -10.522], [-9.614, 0.762, -9.911], [-5.704, 3.35, -8.297], [-3.917, 0.019, -8.3], [-1.941, 3.3, -8.239], [-7.679, -0.03, -8.243], [-9.619, -3.334, -8.183], [-3.835, 4.474, -7.462], [-5.784, 1.143, -7.462], [-7.652, -2.246, -7.469], [-1.968, 1.084, -7.468], [-9.618, 1.098, -7.432], [-7.693, -2.221, -5.104], [-3.846, 4.442, -5.104], [-5.77, 1.11, -5.104], [0.0, 4.442, -5.104], [-1.923, 1.11, -5.104], [-5.77, -1.11, -4.318], [-1.923, 5.552, -4.318], [-3.846, 2.221, -4.318], [-7.693, 2.221, -4.318], [0.0, 2.221, -4.318], [-5.77, -1.11, -1.963], [-1.923, 5.552, -1.963], [-3.846, 2.221, -1.963], [-7.693, 2.221, -1.963], [0.0, 2.221, -1.963], [-3.846, 0.0, -1.178], [0.0, 6.662, -1.178], [-1.923, 3.331, -1.178], [-5.77, 3.331, -1.178], [-7.693, 0.0, -1.178], [-3.846, 0.0, 1.178], [0.0, 6.662, 1.178], [-1.923, 3.331, 1.178], [-5.77, 3.331, 1.178], [-7.693, 0.0, 1.178], [-1.923, 1.11, 1.963], [-7.693, -2.221, 1.963], [0.0, 4.442, 1.963], [-3.846, 4.442, 1.963], [-5.77, 1.11, 1.963], [-1.923, 1.11, 4.318], [-7.693, -2.221, 4.318], [0.0, 4.442, 4.318], [-3.846, 4.442, 4.318], [-5.77, 1.11, 4.318], [0.0, 2.221, 5.104], [-5.77, -1.11, 5.104], [-7.693, 2.221, 5.104], [-1.923, 5.552, 5.104], [-3.846, 2.221, 5.104], [-7.68, 2.223, 7.447], [-5.801, -1.106, 7.46], [-9.583, -1.107, 7.455], [-1.92, 5.531, 7.454], [-3.838, 2.198, 7.489], [-5.76, 3.337, 8.244], [-7.696, 0.036, 8.296], [-1.892, 3.308, 8.246], [-9.61, 3.321, 8.196], [-3.856, -0.053, 8.223], [-6.038, 3.539, 10.574], [-1.532, 3.347, 10.579], [-7.717, 0.141, 10.666], [-3.826, 2.38, 10.766], [-9.546, 3.366, 10.51], [-3.905, -0.065, 10.574], [-1.806, 5.643, 11.715], [-3.866, 4.509, 11.75], [-6.022, -1.049, 11.804], [-9.34, -1.294, 11.817], [-5.702, 1.235, 11.836], [-2.016, 1.234, 11.817], [-7.772, 2.486, 11.768], [-9.543, 0.997, 12.118], [-2.189, 3.225, 13.101], [-5.285, 3.164, 13.105], [-7.124, -1.644, 14.236], [-0.529, 1.642, 14.537], [-7.136, 1.667, 14.481], [-0.705, 5.062, 14.594], [-3.793, 1.556, 14.598], [-3.871, 5.005, 14.591], [-8.695, 3.317, 16.132], [-8.574, 0.005, 16.14], [-5.452, -0.027, 16.126], [-5.476, 3.294, 16.139], [-2.211, 3.284, 16.182], [-2.274, -0.029, 16.187], [-7.046, -1.697, 17.654], [-0.619, 1.638, 17.71], [-3.87, 1.637, 17.719], [-7.046, 1.644, 17.701], [-0.618, 4.96, 17.72], [-3.858, 4.96, 17.709], [-8.634, -0.041, 19.291], [-2.231, 3.295, 19.269], [-5.461, 3.306, 19.273], [-8.65, 3.302, 19.289], [-2.242, -0.029, 19.296], [-5.451, -0.037, 19.298], [-7.057, -1.7, 20.871], [-0.635, 1.641, 20.872], [-3.846, 1.649, 20.87], [-7.05, 1.635, 20.871], [-0.624, 4.96, 20.874], [-3.84, 4.953, 20.847]]}}, {"contact_face": "(111)", "contact_strains_percent": [-2.0, -2.0], "area_angstrom2": 51.3, "formula": "In18Rh25Si59", "electron_barrier_eV": 0.81, "hole_barrier_eV": 0.31, "interface_energy_J_per_m2": 0.03, "rough_electron_barriers_at_the_semiconductors_upper_and_lower_faces_from_the_field_in_its_middle_eV": [0.98, 0.64], "depth_of_the_deepest_atom_whose_bonding_differs_from_the_bulks_angstrom": 3.9, "k_mesh": [4, 4, 1], "largest_force_eV_per_angstrom": 0.088, "relaxation_settled": true, "thickest_mixed_layer_angstrom": 1.9, "contact_atoms": 43, "contact_atoms_over_3.6_angstrom_from_the_semiconductors": 21, "structure_from_the_learned_potential": {"lattice_angstrom": [[7.693, 0.0, 0.0], [-3.846, 6.662, 0.0], [0.532, -2.27, 35.624]], "species": ["In", "In", "In", "Rh", "Rh", "Rh", "In", "In", "In", "Rh", "Si", "Si", "Si", "Rh", "Rh", "Si", "Rh", "Rh", "Si", "Si", "Si", "Si", "Si", "Si", "Si", "Si", "Si", "Si", "Si", "Si", "Si", "Si", "Si", "Si", "Si", "Si", "Si", "Si", "Si", "Si", "Si", "Si", "Si", "Si", "Si", "Si", "Si", "Si", "Si", "Si", "Si", "Si", "Si", "Si", "Si", "Si", "Si", "Si", "Si", "Si", "Si", "Si", "Si", "Si", "Si", "Si", "Si", "Rh", "Si", "Si", "Rh", "Rh", "Si", "Si", "Si", "Si", "Rh", "Rh", "In", "In", "In", "Rh", "Rh", "Rh", "In", "In", "In", "Rh", "Rh", "Rh", "In", "In", "In", "Rh", "Rh", "Rh", "In", "In", "In", "Rh", "Rh", "Rh"], "cartesian_positions_angstrom": [[-2.685, 4.816, -14.418], [1.155, 2.62, -14.399], [4.983, 0.387, -14.392], [-0.118, 0.308, -13.396], [3.742, 2.681, -13.321], [-0.176, 4.848, -13.339], [-1.348, 2.508, -12.672], [2.423, 0.524, -12.548], [2.329, 4.864, -12.474], [-2.552, 4.735, -11.539], [-0.23, 0.384, -10.948], [-0.245, 5.25, -10.903], [3.55, 2.78, -10.889], [0.796, 3.12, -10.686], [4.796, 0.73, -10.558], [-1.576, 2.991, -10.104], [1.967, 0.472, -9.933], [2.865, 4.943, -9.844], [1.67, 3.308, -8.464], [-3.73, 6.606, -8.352], [4.002, 0.101, -8.391], [-1.883, 3.364, -7.898], [3.772, 4.39, -7.52], [2.041, 1.181, -7.514], [5.923, 1.099, -7.428], [0.019, 4.585, -7.405], [1.923, 1.11, -5.104], [0.0, 4.442, -5.104], [5.77, 1.11, -5.104], [3.846, 4.442, -5.104], [3.846, 2.221, -4.318], [1.923, 5.552, -4.318], [0.0, 2.221, -4.318], [-1.923, 5.552, -4.318], [3.846, 2.221, -1.963], [1.923, 5.552, -1.963], [0.0, 2.221, -1.963], [-1.923, 5.552, -1.963], [-1.923, 3.331, -1.178], [-3.846, 6.662, -1.178], [1.923, 3.331, -1.178], [0.0, 6.662, -1.178], [-1.923, 3.331, 1.178], [-3.846, 6.662, 1.178], [1.923, 3.331, 1.178], [0.0, 6.662, 1.178], [0.0, 4.442, 1.963], [1.923, 1.11, 1.963], [3.846, 4.442, 1.963], [5.77, 1.11, 1.963], [0.0, 4.442, 4.318], [1.923, 1.11, 4.318], [3.846, 4.442, 4.318], [5.77, 1.11, 4.318], [1.923, 5.552, 5.104], [3.846, 2.221, 5.104], [-1.923, 5.552, 5.104], [0.0, 2.221, 5.104], [-0.051, 2.308, 7.396], [-1.933, 5.579, 7.478], [3.84, 2.185, 7.527], [1.885, 5.498, 7.492], [-0.055, 0.076, 8.082], [1.891, 3.26, 8.353], [3.84, -0.042, 8.386], [5.728, 3.356, 8.363], [0.2, 0.438, 10.355], [0.541, 5.74, 10.661], [-1.032, 2.836, 10.537], [2.841, 4.669, 10.695], [-2.42, 4.954, 10.793], [1.46, 2.649, 10.68], [2.601, 0.537, 10.693], [6.042, 0.418, 11.818], [-0.656, 4.576, 12.315], [3.197, 2.622, 12.261], [5.5, 2.63, 12.64], [1.718, 4.586, 12.828], [4.376, 5.064, 13.457], [0.504, 2.296, 13.554], [3.982, 0.31, 13.699], [6.603, 0.341, 14.194], [-0.872, 4.712, 14.616], [3.012, 2.616, 14.6], [5.552, 2.522, 15.551], [1.604, 0.329, 15.574], [1.712, 4.8, 15.578], [4.274, 4.753, 16.518], [4.212, 0.341, 16.513], [0.412, 2.556, 16.52], [2.966, 2.558, 17.473], [-0.875, 4.769, 17.472], [6.8, 0.327, 17.404], [1.673, 0.333, 18.38], [5.538, 2.536, 18.395], [1.687, 4.789, 18.386], [4.257, 4.762, 19.328], [4.24, 0.341, 19.345], [0.401, 2.554, 19.34], [2.945, 2.559, 20.304], [-0.87, 4.788, 20.292], [6.821, 0.312, 20.223]]}, "structure_relaxed_in_r2scan": {"lattice_angstrom": [[7.693, 0.0, 0.0], [-3.846, 6.662, 0.0], [0.523, -2.456, 35.717]], "species": ["In", "In", "In", "Rh", "Rh", "Rh", "In", "In", "In", "Rh", "Si", "Si", "Si", "Rh", "Rh", "Si", "Rh", "Rh", "Si", "Si", "Si", "Si", "Si", "Si", "Si", "Si", "Si", "Si", "Si", "Si", "Si", "Si", "Si", "Si", "Si", "Si", "Si", "Si", "Si", "Si", "Si", "Si", "Si", "Si", "Si", "Si", "Si", "Si", "Si", "Si", "Si", "Si", "Si", "Si", "Si", "Si", "Si", "Si", "Si", "Si", "Si", "Si", "Si", "Si", "Si", "Si", "Si", "Rh", "Si", "Si", "Rh", "Rh", "Si", "Si", "Si", "Si", "Rh", "Rh", "In", "In", "In", "Rh", "Rh", "Rh", "In", "In", "In", "Rh", "Rh", "Rh", "In", "In", "In", "Rh", "Rh", "Rh", "In", "In", "In", "Rh", "Rh", "Rh"], "cartesian_positions_angstrom": [[-2.693, 5.026, -14.422], [1.132, 2.808, -14.398], [4.997, 0.578, -14.386], [-0.08, 0.484, -13.281], [3.704, 2.889, -13.408], [-0.171, 5.047, -13.346], [-1.385, 2.704, -12.793], [2.471, 0.717, -12.483], [2.313, 5.039, -12.442], [-2.554, 4.812, -11.556], [-0.407, 0.615, -10.863], [-0.299, 5.336, -10.874], [3.695, 2.891, -10.956], [0.644, 3.137, -10.864], [4.725, 0.726, -10.522], [-1.627, 2.937, -10.124], [1.79, 0.524, -9.878], [2.823, 4.821, -9.819], [1.615, 3.178, -8.621], [-3.736, 6.515, -8.322], [4.028, 0.047, -8.356], [-1.853, 3.311, -7.902], [3.782, 4.296, -7.534], [2.104, 1.125, -7.488], [5.948, 1.034, -7.415], [0.065, 4.506, -7.427], [1.923, 1.11, -5.104], [0.0, 4.442, -5.104], [5.77, 1.11, -5.104], [3.846, 4.442, -5.104], [3.846, 2.221, -4.318], [1.923, 5.552, -4.318], [0.0, 2.221, -4.318], [-1.923, 5.552, -4.318], [3.846, 2.221, -1.963], [1.923, 5.552, -1.963], [0.0, 2.221, -1.963], [-1.923, 5.552, -1.963], [-1.923, 3.331, -1.178], [-3.846, 6.662, -1.178], [1.923, 3.331, -1.178], [0.0, 6.662, -1.178], [-1.923, 3.331, 1.178], [-3.846, 6.662, 1.178], [1.923, 3.331, 1.178], [0.0, 6.662, 1.178], [0.0, 4.442, 1.963], [1.923, 1.11, 1.963], [3.846, 4.442, 1.963], [5.77, 1.11, 1.963], [0.0, 4.442, 4.318], [1.923, 1.11, 4.318], [3.846, 4.442, 4.318], [5.77, 1.11, 4.318], [1.923, 5.552, 5.104], [3.846, 2.221, 5.104], [-1.923, 5.552, 5.104], [0.0, 2.221, 5.104], [0.004, 2.243, 7.389], [-1.926, 5.528, 7.466], [3.823, 2.131, 7.538], [1.905, 5.468, 7.48], [-0.038, 0.023, 8.119], [1.895, 3.252, 8.363], [3.845, -0.103, 8.354], [5.759, 3.281, 8.248], [0.177, 0.532, 10.39], [0.418, 5.634, 10.554], [-1.011, 3.199, 10.459], [2.759, 4.722, 10.838], [-2.528, 5.102, 10.973], [1.371, 2.772, 10.706], [2.582, 0.558, 10.974], [5.846, 0.446, 11.645], [-0.738, 4.714, 12.439], [3.182, 2.48, 12.263], [5.552, 2.648, 12.598], [1.602, 4.864, 12.946], [4.274, 5.069, 13.578], [0.468, 2.366, 13.566], [4.088, 0.414, 13.844], [6.722, 0.42, 14.667], [-0.939, 4.786, 14.725], [2.967, 2.75, 14.594], [5.488, 2.606, 15.627], [1.63, 0.413, 15.628], [1.65, 4.834, 15.683], [4.248, 4.832, 16.559], [4.175, 0.385, 16.612], [0.37, 2.6, 16.567], [2.933, 2.61, 17.526], [-0.912, 4.807, 17.57], [6.781, 0.377, 17.475], [1.659, 0.373, 18.46], [5.492, 2.593, 18.461], [1.663, 4.805, 18.453], [4.237, 4.79, 19.426], [4.212, 0.366, 19.427], [0.374, 2.59, 19.422], [2.921, 2.582, 20.355], [-0.883, 4.81, 20.389], [6.796, 0.336, 20.205]]}}], "notes_on_the_results": {"notes": ["at hole barriers under 0.25 eV the Fermi level is inside r²SCAN's own valence band, whose holes may hold the barrier up", "in all of its cells the two crystals have mixed, so the interface isn't abrupt: the barrier there is that of the mixed layer found, and not of the contact's own crystal and face, and the interface energy includes the heat of that reaction, as far as this thin cell and short search let it go", "the search could add or remove atoms at the chemical potentials given, as if from a reservoir, and the interface energy includes what that gained; had the two crystals been their only source, with pure elements left over, the same cells would give 0.46 J/m², or less if those elements reacted in turn"]}, "run_times": ["structure search with the learned potential PET-MAD, 5 runs (102 to 187 atoms): 442 to 856 s each on 16 vCPUs (AMD EPYC).", "r²SCAN relaxation in our DFT code, 2 runs (102 to 135 atoms): 172 to 340 s each on 16 vCPUs (AMD EPYC, Intel Xeon).", "r²SCAN single point in our DFT code (135 atoms): 728 s on 16 vCPUs (AMD EPYC).", "r²SCAN single point in our DFT code (102 atoms): 69 s on 16 vCPUs (AMD EPYC)."]}